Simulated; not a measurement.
{"formula": "PdAgAl2", "space_group": "P4/mmm", "property": "optical response and colour of a metal", "method": {"name": "r²SCAN", "program": "dft", "known_error": "In our tests on 21 metals, its reflectance near 633 nm missed the measured one by 4 percentage points in the median, but by 19 to 28 in copper, TiN and AuAl₂, and in an earlier test by 38 in VN."}, "notes": ["The spectrum is that of independent particles, without local fields or spin–orbit coupling. The free electrons' damping isn't calculated, but taken as 0.1 eV. The transitions between bands are smeared by 0.1 eV, and their lifetimes, which would smooth peaks and dips, are left out.", "A reflectance is a flat surface's at normal incidence, and the colour is that of its mirror reflection in daylight. They and ε are means over polarisations. The film is free-standing and has that mean ε, and the sunlight is AM1.5G. The sphere is far smaller than the wavelength, and a value for a range is a mean over photon energy. The dip is the lowest clear local minimum from 390 to 750 nm, and its place is only rough.", "r²SCAN puts the filled d bands of Ag too high, so any transitions from them begin too low, in a true metal by some tenths of an eV.", "The lowest plasmon is taken as the first energy at which ε₁ rises through zero with an ε₂ under 2, or under 5 if that zero is sharp. The strongest peak of energy loss can lie far higher. Over 8 eV ε₁ often grazes zero, so the plasmon can be many eV wide, and another zero could have counted. Its energy hasn't been tested against measurement."], "structure": {"cell": {"a": 3.104, "c": 6.266}, "sites": [["Pd", "1a", 0, 0, 0], ["Ag", "1b", 0, 0, 0.5], ["Al", "2h", 0.5, 0.5, 0.2328]], "relaxed_in": "r²SCAN", "starting_structure": "a calculated one from the Alexandria database"}, "values": {"unscreened_plasma_energy_of_free_electrons_eV": 7.35, "least_unscreened_plasma_energy_over_polarisations_eV": 6.94, "polarisation_of_plasmon_and_onset": "none, as they are those of the mean ε", "lowest_plasmon_eV": 16.1, "interband_onset_eV": null, "reflectance_percent": {"450 nm": 57, "550 nm": 58, "633 nm": 56, "650 nm": 55}, "permittivity_at_633_nm": {"ε1": -2.2, "ε2": 20}, "dip_in_reflectance": {"wavelength_nm": 750, "reflectance_percent": 52}, "interband_ε2": {"0.5 eV": 40, "0.75 eV": 8.7, "1 eV": 4.8, "1.25 eV": 5.7, "1.5 eV": 10, "2 eV": 19, "3 eV": 12, "5 eV": 5.1}, "plasmonic_quality_−ε1/ε2_at_633_nm": 0.11, "colour_CIELAB": {"L*": 80, "a*": -1, "b*": 0, "C*": 1}, "sunlight_absorbed_by_an_opaque_piece_percent": 33, "daylight_through_a_10_nm_film_percent": 23, "width_of_hyperbolic_range_eV": 0.0, "absorption_of_a_small_sphere_in_water_um2_per_um3": {"400 to 700 nm": 16, "700 to 1350 nm": 6.9}, "mean_interband_ε2_from_800_to_2500_nm": 9.9}, "ground_state": {"method": "r²SCAN", "program": "dft", "energy_above_hull_meV_per_atom": 66, "magnetic_order": "none"}, "notes_on_the_results": {"notes": ["The free electrons' plasma energy is 7.35 eV (7.6 across c and 6.9 along c). With the transitions between bands, the lowest plasmon lies at 16.10 eV, where the mean ε₁ rises through zero and ε₂, with the free electrons' part, is 0.95.", "Up to 8 eV, the mean ε₂ of the transitions between bands has a local peak of 19 at 2.0 eV. It is already over 1 at 0.3 eV, the lowest energy that is looked at, so no onset is given. A clear window, in which it stays under 1 just above the plasmon, is looked for only where the plasmon lies under 5 eV.", "At 633 nm, depending on the polarisation, it reflects 54% across c and 58% along c, a contrast of 4 points.", "Between 0.5 and 5 eV, a small sphere of it in water absorbs with its most prominent peak at 1.44 eV, where its cross-section for each volume is 13 μm² per μm³ and ε is −3.3 + 8.5i for the polarisation that absorbs most. By 5 eV that cross-section has risen further, to 93. The sphere's plasmon needs ε₁ near −3.5 and a small ε₂.", "From 7.36 eV to 7.96 eV, ε₁ is negative for one polarisation and positive for another, and that is the widest of several such stretches. But to count as hyperbolic it has to be larger in size than ε₂ in both, and no such range is 0.05 eV wide. Within that stretch it comes nearest at 7.72 eV, where ε is −0.51 + 4.1i across c and 0.41 + 4.2i along c."]}, "run_times": {"this_property": ["r²SCAN single point with independent-particle optics (4 atoms, 968 k-points, 484-point k-mesh for the optics, 47 bands, k·p interpolation between the k-points): 32 s on 4 vCPUs (AMD EPYC)."]}}